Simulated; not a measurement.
{"formula": "Sr2Pd4CuAs3", "space_group": "P-4m2", "property": "orbital make-up of the electronic states", "method": {"name": "r²SCAN, with Löwdin's projections of the states", "program": "our DFT code", "known_error": "In our tests on 61 crystals, our DFT code and VASP agreed within 0.05 eV on a centre and 1 point on a share nine times in ten, but another choice of orbitals often changes a share by 10 to 60% of itself, and typically moves a centre by 0.1 eV, or by 0.3 for an early metal's d and 0.7 for a metal's p."}, "notes": ["Our DFT code projects the states on free atoms' orbitals, made orthogonal by Löwdin's method, and our own script averages over energy, so counts and shares are approximate.", "A shell's centre is the mean energy of the middle 80% of its filled states, over all its element's atoms, and its marks are the means around their 10% and 90% points. Its count includes its share of the bonds, so a formally empty shell has one too.", "Energies are from the Fermi level, and states are counted down to −12 eV, or −17 for As 4s and As 4p. A shell may have gaps between its marks, so its centre is a mean and needn't be a level. Weight in a distant band can pull a mark far out, and the centre too.", "Densities of states are of both spins, and are converged to about 5%, except beside narrow peaks and in dips. Those at the Fermi level are averaged over about 0.1 eV, so beside a steep edge they take in its tail.", "The rest of the states lies in shells that aren't named, such as most elements' outer s, or in no orbital, as between the atoms. Most metals' empty p shells aren't projected on, so their neighbours' counts and shares take in part of that weight.", "The empty d shell of Sr is projected on for the shares, and not for the counts.", "The d shell of Sr is wide enough to take in part of the neighbours' states, so its weight at the Fermi level can be too high."], "structure": {"cell": {"a": 4.4, "c": 10.024}, "sites": [["Sr", "2g", 0, 0.5, 0.2532], ["Pd", "1a", 0, 0, 0], ["Pd", "1b", 0.5, 0.5, 0], ["Pd", "2g", 0, 0.5, 0.6191], ["Cu", "1c", 0.5, 0.5, 0.5], ["As", "1d", 0, 0, 0.5], ["As", "2g", 0, 0.5, 0.8677]], "relaxed_in": "r²SCAN", "starting_structure": "a calculated one from the Alexandria database"}, "values": {"filled_shells": {"Pd 4d": {"electrons_per_atom": 9.4, "centre_eV": -3.32, "lower_mark_eV": -5.0, "upper_mark_eV": -1.4}, "Cu 3d": {"electrons_per_atom": 9.8, "centre_eV": -2.4, "lower_mark_eV": -3.8, "upper_mark_eV": -1.4}, "As 4s": {"electrons_per_atom": 1.7, "centre_eV": -11.5, "lower_mark_eV": -12.0, "upper_mark_eV": -6.1}, "As 4p": {"electrons_per_atom": 3.9, "centre_eV": -3.56, "lower_mark_eV": -5.5, "upper_mark_eV": -0.6}}, "states_at_the_fermi_level_per_eV_per_atom": 0.48, "mean_states_per_eV_per_atom_in_ranges_from_the_fermi_level": {"−1.5 to 0 eV": 0.61, "−0.3 to 0 eV": 0.47, "0 to 0.3 eV": 0.45, "0 to 1.5 eV": 0.33}, "shares_at_the_fermi_level_percent": {"As 4p": 37, "Pd 4d": 34, "Sr 4d": 15, "Cu 3d": 3, "As 4s": 2, "the rest": 9}, "states_at_the_fermi_level_per_eV_per_atom_of_its_element": {"Sr 4d": 0.36, "Pd 4d": 0.4, "Cu 3d": 0.13, "As 4s": 0.037, "As 4p": 0.58}}, "ground_state": {"method": "r²SCAN", "program": "our DFT code", "energy_above_hull_meV_per_atom": 46, "magnetic_order": "none"}, "notes_on_the_results": {"notes": ["Within 1.5 eV of the Fermi level the density of states, per eV and atom and averaged over about 0.1 eV, is highest (0.92) at the lower end of that range. Within 1.5 eV of the Fermi level it is lowest (0.27) at +1.10 eV."]}, "run_times": {"this_property": ["Our DFT code, r²SCAN single point with density of states, 2 runs (10 atoms, 256 k-points, 1,575-point k-mesh for the density of states): 26 to 42 s each on 16 vCPUs (AMD EPYC).", "Of these, the runs added for the analysis of the shells (methods run: r²SCAN) used 11 vCPU-minutes.", "Of these, the runs added for the analysis of the Fermi level (methods run: r²SCAN) used 6.9 vCPU-minutes.", "A calculation may also rest on runs that weren't added for it."]}}